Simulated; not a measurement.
{"formula": "Bi2CoPdO6", "space_group": "P2_1/c", "property": "infrared spectrum", "method": {"name": "r²SCAN+U (U = 2.3 eV on Co), from the harmonic vibrations at Γ and the Born charges, with those charges from Berry phases, and with the electronic permittivity in HSE06", "program": "dft", "known_error": "In our tests of r²SCAN on 200 measured infrared and Raman lines of 41 crystals, half of the frequencies were within 1.6% and nine in ten within 7%, soft ones worst, but no intensity was compared with a measurement; none of those tests was on a magnet."}, "notes": ["In our tests HSE06's electronic permittivity was 5% below the measured one in MnO, and 7 to 25% below PBEsol+U's in four oxides.", "By symmetry, the optical modes are 12Ag + 12Bg, seen in Raman spectra alone; and 17Au + 16Bu, seen in infrared spectra alone.", "Only a few kinds of bond are examined in naming a mode's motion, so it may also stretch others.", "The lines are at their harmonic, transverse frequencies. Stability away from Γ wasn't calculated. Intensities are areas, averaged over directions and for a mole of the formula as it's written. A relative one has the largest as 100, and is null where symmetry forbids the line. Brackets give the direction of the field that is absorbed. Only the main shares of the kinetic energy are given.", "The values leave out spin–orbit coupling.", "The remaining notes are on the crystal's structure and ground state.", "In our tests on oxides, the gap in r²SCAN with a U missed measured ones by 0.5 eV on average, and was about as often too wide as too narrow.", "r²SCAN+U can choose the wrong magnetic order, or give one to a crystal that really has none."], "caution": "Some of these results are doubtful; see the notes after them.", "structure": {"cell": {"a": 5.441, "b": 5.799, "c": 9.459, "beta": 124.33}, "sites": [["Bi", "4e", 0.2459, 0.0618, 0.7363], ["Co", "2a", 0, 0, 0], ["Pd", "2d", 0.5, 0, 0.5], ["O", "4e", 0.1525, 0.0376, 0.2542], ["O", "4e", 0.2121, 0.6798, 0.0301], ["O", "4e", 0.3612, 0.2137, 0.0606]], "relaxed_in": "r²SCAN+U (U = 2.3 eV on Co)", "starting_structure": "a calculated one from the Open Quantum Materials Database"}, "values": {"infrared_active_lines": 33, "strongest_line_cm-1": 424, "its_intensity_km_per_mol": 699, "total_intensity_km_per_mol": 8360, "highest_polar_longitudinal_frequency_cm-1": 601, "lines": [{"frequency_cm-1": 61, "symmetry": "Au (∥ b)", "relative_intensity": 2, "raman_active": false, "kinetic_energy": "Bi 96%"}, {"frequency_cm-1": 62, "symmetry": "Ag", "relative_intensity": null, "raman_active": true, "kinetic_energy": "Bi 93%"}, {"frequency_cm-1": 75, "symmetry": "Bg", "relative_intensity": null, "raman_active": true, "kinetic_energy": "Bi 99%"}, {"frequency_cm-1": 82, "symmetry": "Au (∥ b)", "relative_intensity": 0, "raman_active": false, "kinetic_energy": "Bi 79%"}, {"frequency_cm-1": 85, "symmetry": "Ag", "relative_intensity": null, "raman_active": true, "kinetic_energy": "Bi 90%"}, {"frequency_cm-1": 95, "symmetry": "Bu (⊥ b)", "relative_intensity": 2, "raman_active": false, "kinetic_energy": "Bi 83%"}, {"frequency_cm-1": 108, "symmetry": "Ag", "relative_intensity": null, "raman_active": true, "kinetic_energy": "Bi 96%"}, {"frequency_cm-1": 109, "symmetry": "Bu (⊥ b)", "relative_intensity": 97, "raman_active": false, "kinetic_energy": "Bi 37%, O 27%, Pd 22%"}, {"frequency_cm-1": 115, "symmetry": "Au (∥ b)", "relative_intensity": 90, "raman_active": false, "kinetic_energy": "Pd 33%, Bi 32%, O 27%"}, {"frequency_cm-1": 116, "symmetry": "Bg", "relative_intensity": null, "raman_active": true, "kinetic_energy": "Bi 98%"}, {"frequency_cm-1": 127, "symmetry": "Bu (⊥ b)", "relative_intensity": 85, "raman_active": false, "kinetic_energy": "Bi 33%, O 24%, Pd 21%"}, {"frequency_cm-1": 135, "symmetry": "Bg", "relative_intensity": null, "raman_active": true, "kinetic_energy": "Bi 92%"}, {"frequency_cm-1": 141, "symmetry": "Au (∥ b)", "relative_intensity": 2, "raman_active": false, "kinetic_energy": "Co 53%, Pd 22%, O 21%"}, {"frequency_cm-1": 152, "symmetry": "Bu (⊥ b)", "relative_intensity": 4, "raman_active": false, "kinetic_energy": "Pd 53%, O 25%, Co 17%"}, {"frequency_cm-1": 178, "symmetry": "Au (∥ b)", "relative_intensity": 7, "raman_active": false, "kinetic_energy": "Co 57%, Pd 30%"}, {"frequency_cm-1": 192, "symmetry": "Ag", "relative_intensity": null, "raman_active": true, "kinetic_energy": "O 85%, Bi 15%"}, {"frequency_cm-1": 203, "symmetry": "Au (∥ b)", "relative_intensity": 9, "raman_active": false, "kinetic_energy": "Pd 47%, Co 35%, O 17%"}, {"frequency_cm-1": 207, "symmetry": "Bu (⊥ b)", "relative_intensity": 39, "raman_active": false, "kinetic_energy": "Co 67%"}, {"frequency_cm-1": 217, "symmetry": "Bu (⊥ b)", "relative_intensity": 39, "raman_active": false, "kinetic_energy": "Co 60%, Pd 22%"}, {"frequency_cm-1": 226, "symmetry": "Au (∥ b)", "relative_intensity": 12, "raman_active": false, "kinetic_energy": "Co 43%, Pd 24%, O 18%"}, {"frequency_cm-1": 235, "symmetry": "Bg", "relative_intensity": null, "raman_active": true, "kinetic_energy": "O 96%"}, {"frequency_cm-1": 236, "symmetry": "Au (∥ b)", "relative_intensity": 15, "raman_active": false, "kinetic_energy": "Co 72%"}, {"frequency_cm-1": 247, "symmetry": "Bu (⊥ b)", "relative_intensity": 41, "raman_active": false, "kinetic_energy": "Co 77%"}, {"frequency_cm-1": 262, "symmetry": "Bg", "relative_intensity": null, "raman_active": true, "kinetic_energy": "O 98%"}, {"frequency_cm-1": 272, "symmetry": "Ag", "relative_intensity": null, "raman_active": true, "kinetic_energy": "O 98%"}, {"frequency_cm-1": 282, "symmetry": "Ag", "relative_intensity": null, "raman_active": true, "kinetic_energy": "O 99%"}, {"frequency_cm-1": 287, "symmetry": "Ag", "relative_intensity": null, "raman_active": true, "kinetic_energy": "O 98%"}, {"frequency_cm-1": 289, "symmetry": "Bu (⊥ b)", "relative_intensity": 27, "raman_active": false, "kinetic_energy": "O 76%, Pd 22%"}, {"frequency_cm-1": 299, "symmetry": "Bg", "relative_intensity": null, "raman_active": true, "kinetic_energy": "O 99%"}, {"frequency_cm-1": 301, "symmetry": "Au (∥ b)", "relative_intensity": 26, "raman_active": false, "kinetic_energy": "O 80%, Pd 16%"}, {"frequency_cm-1": 302, "symmetry": "Bu (⊥ b)", "relative_intensity": 46, "raman_active": false, "kinetic_energy": "O 73%, Pd 23%"}, {"frequency_cm-1": 308, "symmetry": "Au (∥ b)", "relative_intensity": 19, "raman_active": false, "kinetic_energy": "O 92%"}, {"frequency_cm-1": 321, "symmetry": "Bu (⊥ b)", "relative_intensity": 27, "raman_active": false, "kinetic_energy": "O 83%"}, {"frequency_cm-1": 325, "symmetry": "Bg", "relative_intensity": null, "raman_active": true, "kinetic_energy": "O 99%"}, {"frequency_cm-1": 345, "symmetry": "Au (∥ b)", "relative_intensity": 41, "raman_active": false, "kinetic_energy": "O 84%"}, {"frequency_cm-1": 361, "symmetry": "Ag", "relative_intensity": null, "raman_active": true, "kinetic_energy": "O 100%"}, {"frequency_cm-1": 367, "symmetry": "Au (∥ b)", "relative_intensity": 17, "raman_active": false, "kinetic_energy": "O 83%"}, {"frequency_cm-1": 374, "symmetry": "Bg", "relative_intensity": null, "raman_active": true, "kinetic_energy": "O 98%"}, {"frequency_cm-1": 385, "symmetry": "Bu (⊥ b)", "relative_intensity": 41, "raman_active": false, "kinetic_energy": "O 85%"}, {"frequency_cm-1": 397, "symmetry": "Ag", "relative_intensity": null, "raman_active": true, "kinetic_energy": "O 100%"}, {"frequency_cm-1": 409, "symmetry": "Au (∥ b)", "relative_intensity": 6, "raman_active": false, "kinetic_energy": "O 94%"}, {"frequency_cm-1": 424, "symmetry": "Bu (⊥ b)", "relative_intensity": 100, "raman_active": false, "kinetic_energy": "O 86%"}, {"frequency_cm-1": 446, "symmetry": "Au (∥ b)", "relative_intensity": 2, "raman_active": false, "kinetic_energy": "O 92%", "motion": "stretches Co–O"}, {"frequency_cm-1": 453, "symmetry": "Bg", "relative_intensity": null, "raman_active": true, "kinetic_energy": "O 100%"}, {"frequency_cm-1": 465, "symmetry": "Bu (⊥ b)", "relative_intensity": 37, "raman_active": false, "kinetic_energy": "O 94%"}, {"frequency_cm-1": 484, "symmetry": "Ag", "relative_intensity": null, "raman_active": true, "kinetic_energy": "O 100%", "motion": "stretches Pd–O"}, {"frequency_cm-1": 487, "symmetry": "Bg", "relative_intensity": null, "raman_active": true, "kinetic_energy": "O 100%", "motion": "stretches Pd–O"}, {"frequency_cm-1": 491, "symmetry": "Bu (⊥ b)", "relative_intensity": 34, "raman_active": false, "kinetic_energy": "O 85%, Pd 15%", "motion": "stretches Pd–O"}, {"frequency_cm-1": 496, "symmetry": "Au (∥ b)", "relative_intensity": 96, "raman_active": false, "kinetic_energy": "O 82%, Pd 17%", "motion": "stretches Pd–O"}, {"frequency_cm-1": 501, "symmetry": "Ag", "relative_intensity": null, "raman_active": true, "kinetic_energy": "O 100%", "motion": "stretches Pd–O"}, {"frequency_cm-1": 512, "symmetry": "Bg", "relative_intensity": null, "raman_active": true, "kinetic_energy": "O 100%", "motion": "stretches Pd–O"}, {"frequency_cm-1": 522, "symmetry": "Au (∥ b)", "relative_intensity": 40, "raman_active": false, "kinetic_energy": "O 83%, Pd 17%", "motion": "stretches Pd–O"}, {"frequency_cm-1": 522, "symmetry": "Bu (⊥ b)", "relative_intensity": 93, "raman_active": false, "kinetic_energy": "O 86%", "motion": "stretches Pd–O and Co–O"}, {"frequency_cm-1": 540, "symmetry": "Ag", "relative_intensity": null, "raman_active": true, "kinetic_energy": "O 100%", "motion": "stretches Pd–O and Co–O"}, {"frequency_cm-1": 544, "symmetry": "Bu (⊥ b)", "relative_intensity": 89, "raman_active": false, "kinetic_energy": "O 85%", "motion": "stretches Pd–O and Co–O"}, {"frequency_cm-1": 549, "symmetry": "Bg", "relative_intensity": null, "raman_active": true, "kinetic_energy": "O 100%", "motion": "stretches Pd–O and Co–O"}, {"frequency_cm-1": 559, "symmetry": "Au (∥ b)", "relative_intensity": 11, "raman_active": false, "kinetic_energy": "O 84%, Pd 16%", "motion": "stretches Pd–O"}]}, "ground_state": {"method": "r²SCAN+U", "program": "dft", "energy_above_hull_meV_per_atom": 53, "magnetic_order": "antiferromagnetic"}, "notes_on_the_results": {"notes": ["The second strongest line, at 109 cm⁻¹, is 97% as strong as the strongest, so a small error could make them change places.", "The Born charges, as means over directions and each element's atoms, are 4.96 for Bi, 2.34 for Co, 2.63 for Pd and −2.48 for O. A line's dipole needn't follow from the mean Born charges, since their principal values run from 1.84 to 3.19 for Co, from 1.79 to 3.34 for Pd and from −3.29 to −1.39 for O."]}, "run_times": {"this_property": ["r²SCAN+U finite-difference Γ-point phonons with their ground state (40 atoms, 48 k-points, spin-polarised): 56 min on 16 vCPUs (AMD EPYC).", "r²SCAN+U single point with Berry-phase polarisation, 31 runs (40 atoms, 112 k-points, spin-polarised): 94 s to 5.1 min each on 16 vCPUs, summing to 1.9 h.", "HSE06 single point (40 atoms, 16 k-points, spin-polarised): 44 min on 16 vCPUs (AMD EPYC).", "HSE06 DFPT permittivity and Born charges with their ground state (40 atoms, 16 k-points, further k-points of its own for the field's response, spin-polarised): 33 min on 32 vCPUs (AMD EPYC).", "Together these used 74 vCPU-hours."]}}